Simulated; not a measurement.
{"formula": "CsCrP2OS6", "space_group": "C2", "property": "relaxed structure and formation energy", "method": {"name": "r²SCAN+rVV10", "program": "dft"}, "notes": ["The hull is built from a list of measured and predicted phases of these elements, in the same method. Most of those were relaxed by a learned potential and then loosely by DFT, which in a few left the potential's cell as it was.", "In our tests the cohesive energies of 22 transition metals missed by 0.4 eV per atom on average, and a compound carries its elements' errors in proportion.", "A label such as S1 counts that element's sites, in the structure's order.", "Our list of phases has no other structure of this formula, so none was compared.", "Without a U, the gap in r²SCAN+rVV10 of a compound with moments on an open d shell can be several times too narrow.", "r²SCAN+rVV10 can choose the wrong magnetic order, or give one to a crystal that really has none."], "caution": "Some of these results are doubtful; see the notes after them.", "structure": {"cell": {"a": 5.878, "b": 10.073, "c": 9.34, "beta": 97.39}, "sites": [["Cs", "2a", 0, 0, 0], ["Cr", "2b", 0, 0.3814, 0.5], ["P", "4c", 0.0397, 0.7288, 0.6573], ["O", "2b", 0, 0.6508, 0.5], ["S", "4c", 0.0416, 0.607, 0.1957], ["S", "4c", 0.1135, 0.2644, 0.3095], ["S", "4c", 0.1398, 0.9037, 0.3595]], "relaxed_in": "r²SCAN+rVV10", "before_relaxation": {"source": "a calculated one from the Open Quantum Materials Database", "space_group": "C2", "cell": {"a": 5.944, "b": 10.713, "c": 9.58, "beta": 91.07}, "sites": [["Cs", "2a", 0, 0, 0], ["Cr", "2b", 0, 0.4512, 0.5], ["P", "4c", 0.0113, 0.8107, 0.6539], ["O", "2b", 0, 0.7394, 0.5], ["S", "4c", 0.0868, 0.6938, 0.2023], ["S", "4c", 0.1531, 0.3475, 0.3075], ["S", "4c", 0.1666, 0.9754, 0.358]]}}, "values": {"formation_energy_eV_per_atom": -0.818, "energy_above_hull_meV_per_atom": 184, "cohesive_energy_eV_per_atom": 3.81, "band_gap_eV": 0.56, "gap_is_direct": false, "least_direct_gap_eV": 0.58, "density_g_per_cm3": 2.76, "volume_Å3_per_atom": 24.93, "magnetic_order": "ferromagnetic", "kind_of_order_is_decided_in_this_method": false, "net_moment_μB_per_formula_unit": 3.0, "dimensions_of_bonding": 3, "is_polar": true, "nearest_neighbours_Å": {"P–O": 1.66, "P–S": 1.95, "Cr–S": 2.3, "Cs–S": 3.49}, "neighbours": {"Cs": "10 S at 3.49 to 4.35 Å [2 more S at 4.56 Å]", "Cr": "4 S (2 at 2.30 and 2 at 2.35 Å) and 1 O at 2.71 Å", "P": "1 O at 1.66 Å and 3 S (1 at 1.95 and 2 at 2.05 Å)", "O": "2 P at 1.66 Å (123° apart) and 1 Cr at 2.71 Å", "S1": "1 P at 1.95 Å and 3 Cs (1 at 3.61, 1 at 3.63 and 1 at 4.35 Å)", "S2": "1 P at 2.05 Å, 1 Cr at 2.30 Å (P–S–Cr 111°) and 1 Cs at 3.92 Å", "S3": "1 P at 2.05 Å, 1 Cr at 2.35 Å (P–S–Cr 112°) and 1 Cs at 3.49 Å"}, "shortest_distances_of_other_pairs_Å": {"Cs–P": 4.24}, "lowest_mixture_of_other_formulas": [{"formula": "CsCrP2S7", "space_group": "C2", "share_of_atoms": 0.857, "formation_energy_eV_per_atom": -0.748, "structure_is_from": "the Materials Project"}, {"formula": "CsCrP2O7", "space_group": "P2_1/c", "share_of_atoms": 0.143, "formation_energy_eV_per_atom": -2.529, "structure_is_from": "the Materials Project"}], "energy_above_that_mixture_meV_per_atom": 184}, "notes_on_the_results": {"notes": ["DFT reaches this structure both by itself and after a learned potential has taken the relaxation's first steps. No distortion of lower symmetry was looked for, except any that an order of spins or orbitals brings, so the crystal may be unstable against one.", "The crystal's relaxation moved far from the starting structure.", "Through its 1 O and 4 S, Cr shares corners with 6 P. Through its 1 O and 3 S, P shares corners with 3 Cr and 1 P (P–O–P 123°). That count leaves out Cs.", "The formation energy is relative to bcc Cs, antiferromagnetic bcc Cr, black P (measured enthalpies usually start from red P or else from white P, which lies higher), O₂ molecules and orthorhombic S₈.", "The magnetic order is undecided, since the lowest states are too close to rank with confidence.", "The band gap is indirect, from a point near k = (0.3, 1, 0.08) to a point near k = (0.15, 1, 0.15). At their nearest, the two edges' k-points lie 0.17 Å⁻¹ apart. Both edges of the gap belong to the majority spin. The least direct gap within one spin lies at a point near k = (0.24, 1, 0.13). Here k is in the reciprocal axes of the conventional cell."], "on_the_method": {"known_error": "On compounds with a large volume per atom in our tests, it missed measured formation enthalpies by 0.06 eV per atom and volumes by 1.7% on average. Its competing phases and elements may have used any of our builds. Put on one zero, their energies agreed within 0.13 meV per atom in nine of ten, but about one magnetic run in fifty ended in another state."}}, "run_times": {"relaxation_and_ground_state": ["The learned potential PET-OMat, first guess at the structure, which DFT may not use (11 atoms): 10 s on 4 vCPUs (AMD EPYC).", "r²SCAN+rVV10 single point, 3 runs (11 atoms): from 13 s (63 k-points, light settings) to 29 s (32 k-points, spin-polarised) on 4 vCPUs (Intel Xeon), summing to 70 s.", "r²SCAN+rVV10 single point, 21 runs (spin-polarised): from 8 s (11 atoms, 63 k-points, light settings) to 70 s (22 atoms, 96 k-points, light settings) on 16 vCPUs (Intel Xeon), summing to 9.3 min.", "r²SCAN+rVV10 relaxation, 4 runs (11 atoms, spin-polarised): from 10 s (45 k-points, 2 steps) to 32 s (60 k-points, 9 steps) on 16 vCPUs (Intel Xeon), summing to 77 s.", "r²SCAN+rVV10 single point with band energies, 3 runs (11 atoms, 196 k-points, spin-polarised): from 31 s (bands at 60 k-points) to 44 s (bands at 40 k-points) on 16 vCPUs (Intel Xeon), summing to 1.9 min.", "Together these used 3.4 vCPU-hours."]}}